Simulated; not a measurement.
{"formula": "MgCoIrGa", "space_group": "F-43m", "property": "altermagnetism and spin splitting", "method": {"name": "r²SCAN", "program": "dft", "known_error": "Its classing of a given order agreed with a second analysis for all 137 antiferromagnets in our tests, so it is as sure as the calculated order and structure."}, "notes": ["In the calculated order, spins are opposed in half of the Co–Co pairs at 4.25 Å and in all at 6.01 Å. The real crystal's pattern can be another.", "The values leave out spin–orbit coupling.", "The remaining notes are on the crystal's structure and ground state.", "r²SCAN puts the magnetic metals Cr, Fe and Co too low in energy beside many of their compounds, so one that has been made can seem unstable, most of all where that element is among its competing phases.", "r²SCAN can give a metal moments that are too large, or that the real one lacks, and can choose the wrong order."], "structure": {"cell": {"a": 6.014}, "sites": [["Mg", "4a", 0, 0, 0], ["Co", "4c", 0.25, 0.25, 0.25], ["Ir", "4d", 0.75, 0.75, 0.75], ["Ga", "4b", 0.5, 0.5, 0.5]], "relaxed_in": "r²SCAN", "starting_structure": "a calculated one from the Open Quantum Materials Database"}, "values": {"is_altermagnet": false, "largest_spin_moment_within_a_sphere_μB": 1.36}, "ground_state": {"method": "r²SCAN", "program": "dft", "energy_above_hull_meV_per_atom": 86, "magnetic_order": "antiferromagnetic"}, "notes_on_the_results": {"notes": ["It isn't an altermagnet, since a translation takes one spin's atoms to the other's, which makes the two spins' bands the same at every k-point. None of the orders that were searched is one."]}}